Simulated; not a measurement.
{"formula": "C14H23NOSi", "space_group": "P-1", "property": "spin–orbit splittings at the band edges", "method": {"name": "r²SCAN with spin–orbit coupling", "program": "dft", "known_error": "In our tests on 11 semiconductors with no atom heavier than tellurium, r²SCAN's split-off energies were typically 5% under the measured ones (in Carrier and Wei, arXiv:cond-mat/0403409), while its gaps are usually too narrow, and its spin splittings have had only one test against measurement (Sakano et al., arXiv:1205.3005)."}, "notes": ["The bands, and so the gap, were made self-consistent with spin–orbit coupling, with no atom moved.", "The crystal has an inversion, which with time reversal keeps every level twofold, so no band's spins are split.", "Coordinates of k are in the reciprocal axes of the conventional cell.", "The remaining notes are on the crystal's structure and ground state.", "In a crystal of molecules, the gap in r²SCAN+rVV10 was typically 35 to 45% narrower than by G₀W₀ in our tests."], "values": {"r²SCAN_gap_without_the_coupling_eV": 5.45, "r²SCAN_gap_with_the_coupling_eV": 5.45, "valence_top_at": "zone-boundary point k = (0.5, −0.5, 0)", "conduction_bottom_at": "Γ", "valence_spin_splitting_meV": 0, "valence_spin_splitting_coefficient_α_eV_Å": 0, "conduction_spin_splitting_meV": 0, "conduction_spin_splitting_coefficient_α_eV_Å": 0}, "structure": {"cell": {"a": 6.55, "b": 9.323, "c": 12.055, "alpha": 107.31, "beta": 102.81, "gamma": 98.02}, "sites": [["N", "2i", 0.1533, 0.2709, 0.0158], ["H", "2i", -0.0052, 0.3626, 0.4956], ["H", "2i", 0.0172, 0.155, 0.3271], ["H", "2i", 0.0606, 0.8747, 0.4504], ["H", "2i", 0.0814, 0.9413, 0.8315], ["H", "2i", 0.134, 0.5388, 0.1579], ["H", "2i", 0.1323, 0.4697, 0.3417], ["H", "2i", 0.1239, 0.2256, 0.2254], ["H", "2i", 0.1703, 0.6588, 0.8501], ["H", "2i", 0.2053, 0.1741, 0.5425], ["H", "2i", 0.201, 0.1067, 0.7267], ["H", "2i", 0.259, 0.6651, 0.3823], ["H", "2i", 0.2395, 0.9253, 0.0278], ["H", "2i", 0.2465, 0.6013, 0.6467], ["H", "2i", 0.2587, 0.5556, 0.9449], ["H", "2i", 0.3871, 0.4569, 0.5974], ["H", "2i", 0.3613, 0.9525, 0.6168], ["H", "2i", 0.4471, 0.09, 0.1085], ["H", "2i", 0.4356, 0.7754, 0.6067], ["H", "2i", 0.461, 0.1082, 0.4687], ["H", "2i", 0.4584, 0.3448, 0.8761], ["H", "2i", 0.4894, 0.9065, 0.1081], ["H", "2i", 0.4884, 0.4186, 0.178], ["H", "2i", 0.4919, 0.6987, 0.2661], ["Si", "2i", 0.2758, 1.008, 0.248], ["C", "2i", -0.0186, 0.4281, 0.7916], ["C", "2i", 0.0118, 0.2666, 0.7926], ["C", "2i", 0.0571, 0.3695, 0.5896], ["C", "2i", 0.063, 0.1215, 0.2427], ["C", "2i", 0.105, 0.5825, 0.3403], ["C", "2i", 0.0905, 0.2112, 0.5926], ["C", "2i", 0.0923, 0.2717, 0.9185], ["C", "2i", 0.1788, 0.2197, 0.7236], ["C", "2i", 0.1967, 0.5454, 0.85], ["C", "2i", 0.2709, 0.488, 0.6484], ["C", "2i", 0.3715, 0.9788, 0.1105], ["C", "2i", 0.3587, 0.4972, 0.7798], ["C", "2i", 0.392, 0.3388, 0.7826], ["C", "2i", 0.5052, 0.1057, 0.3861], ["O", "2i", 0.1884, 0.8391, 0.2624]], "relaxed_in": "r²SCAN+rVV10", "starting_structure": "a measured one from the Crystallography Open Database"}, "ground_state": {"method": "r²SCAN+rVV10", "program": "dft", "energy_above_hull_meV_per_atom": 148, "magnetic_order": "none"}, "notes_on_the_results": {"notes": ["Without the coupling, neither edge is a threefold level that lies clear of the other bands, so no split-off energy is given.", "The remaining notes are on the crystal's structure and ground state.", "Its volume ends 7% smaller than in the measured structure from which it began. The calculation leaves out thermal and zero-point expansion."]}, "run_times": {"this_property": ["r²SCAN single point, 2 runs (80 atoms): 12 s (16 k-points) and 19 s (72 k-points) on 16 vCPUs.", "r²SCAN single point with band energies, 2 runs (80 atoms, 16 k-points): 39 s (bands at 51 k-points) and 74 s (bands at 86 k-points) on 16 vCPUs (Intel Xeon).", "r²SCAN+SOC single point with band energies (80 atoms, 16 k-points, with a search for the band edges over many further k-points): 31 s on 16 vCPUs (Intel Xeon).", "Together these used 47 vCPU-minutes."]}}